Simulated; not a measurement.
{"formula": "V2GaAl2", "space_group": "C2/c", "property": "magnetic ground state among collinear orders", "method": {"name": "r²SCAN", "program": "dft", "known_error": "On metals of V to Ni other than oxides and halides in our tests, it told rightly whether a magnet has a net moment or is an antiferromagnet in 82 of 96, made strong magnets' net moments 14% too large on average, and gave moments to 13 of 22 that have no magnetic order. Its competing phases and elements may have used any of our builds. Put on one zero, their energies agreed within 0.13 meV per atom in nine of ten, but about one magnetic run in fifty ended in another state."}, "notes": ["The moments are spins alone, and a site's is that within a sphere whose radius is about 0.4 of its atom's shortest bond.", "Plain r²SCAN's moments in the antiferromagnetic metals that we tested were about right where the measured ones are large, but 1 to 2 μB too high where those are about 2 μB or less. Plain r²SCAN also gives moments, small or large, to many metals that have no magnetic order."], "caution": "Some of these results are doubtful; see the notes after them.", "structure": {"cell": {"a": 9.685, "b": 4.769, "c": 6.768, "beta": 109.84}, "sites": [["V", "8f", 0.0877, 0.157, 0.4402], ["Ga", "4e", 0, 0.6683, 0.25], ["Al", "8f", 0.2006, 0.347, 0.1542]], "relaxed_in": "r²SCAN", "starting_structure": "a calculated one from the Alexandria database"}, "values": {"magnetic_order": "antiferromagnetic", "kind_of_order_is_decided_in_this_method": true, "net_moment_μB_per_formula_unit": 0.0, "site_moments_μB": {"V": [1.42, -1.42]}, "list_of_orders": [{"order": "the ground state's order (spins opposed in all of the V–V pairs at 2.56 Å, all at 2.59 Å and none at 3.10 Å)", "energy_meV_per_magnetic_atom": -74}, {"order": "spins opposed in all of the V–V pairs at 2.56 Å, all at 2.59 Å and all at 3.10 Å", "energy_meV_per_magnetic_atom": -32}, {"order": "spins opposed in all of the V–V pairs at 2.56 Å, half at 2.59 Å and none at 3.10 Å (0.5 to 0.9 μB on V)", "energy_meV_per_magnetic_atom": -10.9}, {"order": "no moments", "energy_meV_per_magnetic_atom": 0}]}, "ground_state": {"method": "r²SCAN", "program": "dft", "energy_above_hull_meV_per_atom": 95}, "notes_on_the_results": {"notes": ["By their coarse meshes of k-points, the list's energies can be several meV off.", "Spins are opposed in all of the V–V pairs at 2.56 Å and in all at 2.59 Å. The spins form alternating (1 0 −2) layers, 1.7 Å apart. Only some starts reach its moments, and DFT often gives such a metal moments that the real one lacks, so this one's may not be real.", "This is the lowest state found from 19 collinear starts. The list's distances and energies, per V, are from rougher runs with fewer k-points, on one structure close to the final one. With the two compared states relaxed and with the full k-points, this state lies 37 meV per V below the state without moments."]}}